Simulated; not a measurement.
{"subject": "A step of wet etching: the Ge–H bond of GeH₂(SiH₃)–H, attacked in water by F⁻, with 3 further water molecules", "context": "The cluster is a free molecule that stands for one site of SiGe, with no lattice to hold it. The etchant is met in ammonium fluoride and buffered HF. Clusters and etchants are crossed systematically, so this needn't be a workable etch, and one step's rate isn't a film's etch rate.", "cluster_smiles": "[SiH3][GeH2:1][H:2]", "etchant_smiles": "[F-:3]", "numbered_atoms": "1 is the centre, 2 leaves it, and 3 or an atom like it attacks. Protons on N, O, S and halogens are free to move, so the names are of the starting forms.", "total_charge": -1, "method": {"search": "A learned potential (OrbMol-v2), with a correction for the solvent that we fitted to DFT, searched at random for the complexes, intermediates and saddles, with protons passing directly or by way of the other molecules. It kept only paths on which the named etchant breaks the named bond, though a water may bind the centre too, and which leave the cluster's other bonds whole. So an attack by another of the molecules, on another bond or on a capping group may be faster. Most of that search ran on a quicker network that we taught to copy the potential, which then refined the lowest. All structures are closed shells, so no path by way of radicals, or of the solid's own electrons and holes, was searched.", "structures_and_vibrations": "B3LYP-D4 in PySCF, in a C-PCM continuum of water with SMD's radii (but at least 2 Å for metals), then converged the lowest candidates, followed each saddle downhill to both its ends by relaxations in short steps, and gave the vibrations, by differences of its forces. Its basis is def2-SVP on H to F, and def2-TZVP on heavier atoms without the main groups' f functions, with diffuse functions on N, chalcogens and halogens. Every structure, vibration and energy here is from DFT or beyond. ", "energies": "Final energies are single points by PySCF, in the def2-TZVPD basis with density fitting, in SMD's continuum of water at 25 °C, with SMD18's radii for Br and I and at least 2 Å for each metal. Elements past Kr have def2's scalar-relativistic core potentials, and there is no other relativity, no spin–orbit coupling and no counterpoise correction. The second continuum is C-PCM, with 1.2 times the van der Waals radii (1.32 Å for H, and at least 2.4 Å for metals) and no surface tensions. The values in a vacuum are on the same structures. There most ions with two or more negative charges don't bind their last electrons, which only the basis holds in. CCSD(T) is a composite estimate of its basis limit in a vacuum, with ωB97M-V's solvation energy added: Hartree–Fock in quadruple zeta, MP2's correlation extrapolated from triple and quadruple zeta (both by PySCF), and Psi4's DLPNO-CCSD(T) less its local MP2 in triple zeta, with its normal cut-offs, but for a tight one on pairs and looser ones on triples. The bases are jun-cc-pV(n+d)Z for H, B to F and Al to Cl, cc-pwCVnZ for the d block, and aug-cc-pwCVnZ less its highest diffuse shell for the heavier p block, with core potentials from Cu on. The d block's outer cores and the heavier p block's d shells are correlated, and other cores are frozen. On 14 small reactions of ours, the local approximation was 0.014 eV (0.6% of their mean size) from canonical CCSD(T) on average, and at most 0.04 eV (3%), and bound every complex a little too weakly.", "charges_and_bond_orders": "Charges, Wiberg's bond orders (both in intrinsic atomic orbitals) and frontier levels are ωB97M-V's in SMD. Atoms are numbered by their lines in that point's own structure, and angles are in degrees.", "free_energies": "A free energy adds to each method's energy the zero-point and thermal terms of a rigid rotor and harmonic oscillator, with Grimme's free-rotor entropy for soft modes, at 1 mol/L. Each state is the lowest arrangement that was found for it, with no symmetry number or entropy of conformers, so values are for one bond. Changes of conformer and of hydrogen bonds, the moves of protons away from an intermediate's centre or within the reactants' and products' complexes, and a metal's uptake of water are all taken to be fast.", "barriers_and_rates": "The barrier is the largest rise in free energy along the path, from the separate reactants, their complex, or any intermediate that is reached before that rise's top. B3LYP-D4, with estimated thermal terms, judges which minima off the path are so reached. But where such a minimum seemed deep enough to raise the barrier, and its way in lay within about 30 kJ/mol of that top, ωB97M-V at 25 °C settles it for all methods. Every method's barrier is along the path that is lowest by ωB97M-V, which needn't be its own lowest. Rates are Eyring's, with no tunnelling or recrossing. The continuum is that of pure water at 25 °C at every temperature, which is a rough stand-in for a hot or concentrated bath, and its own entropy is counted in the energy. Bringing molecules together costs a gas's entropy here, so a barrier from the separate reactants probably grows too fast with temperature, by roughly 15 kJ/mol in 100 K, and these rates give no reliable activation energy."}, "known_errors": "These calculations missed their check against measurements, in every method. On 31 measured rates of molecules in water, ωB97M-V's barriers are 13 kJ/mol (17%) off on average, which is over a hundredfold in rate. It orders 49 of 53 clearly different pairs of molecules' rates rightly, but its differences are about as far off as the measured ones are large. Against 19 etch rates of Si, Ge and their compounds, each taken as one site's barrier, it's 27 kJ/mol (30%) off, and orders only 16 of 21 clear pairs rightly, so it doesn't predict selectivities. Its 22 activation energies are 30 kJ/mol (51%) too low on average. No molecule tested an oxidation, fluoride's attack on Si, or any bond of Si or Ge but Si–O, and nothing tested HfO₂, ZrO₂, a low-k film or any III–V compound but AlN. For bonds of Ge, ωB97M-V rightly makes SiGe slower than Si in TMAH, but with a barrier 40 kJ/mol (46%) too high. That of Ge in H₂O₂ is 57 (83%) too high, which wrongly makes it slower than Si there, though it really etches far faster. In our own tests, three new searches in place of the one, with an earlier and less thorough way of following them up, moved 102 barriers by 4 kJ/mol (6%) on average, 13 of them by over 10, and by at most 26. Converging and vibrating the structures again in a triple-zeta basis on every atom moved 21 smaller cases' barriers by 1.2 kJ/mol (1.4%) on average, and by at most 4. The forces leave out the grid's response. Adding it, on a finer grid, moved 34 structures' free energies by 0.3 kJ/mol on average (0.4% of a typical barrier), and by at most 3.", "separate_reactants": {"about": "The zero of every level is the cluster alone at 1 mol/L, and the etchant together with its waters at 1 mol/L, each in the continuum.", "cluster": {"centre": "Ge2", "centre's_charge": 0.23, "centre's_neighbours": [{"atoms": "Ge2–H6", "group": "H, which leaves", "length_ang": 1.542, "bond_order": 0.97, "charge": -0.09}, {"atoms": "Ge2–Si1", "group": "SiH₃", "length_ang": 2.39, "bond_order": 1.01, "charge": 0.43, "angle_from_the_leaving_atom": 111}, {"atoms": "Ge2–H7", "group": "H", "length_ang": 1.542, "bond_order": 0.97, "charge": -0.09, "angle_from_the_leaving_atom": 108}, {"atoms": "Ge2–H8", "group": "H", "length_ang": 1.542, "bond_order": 0.97, "charge": -0.09, "angle_from_the_leaving_atom": 108}], "highest_filled_eV": -10.049, "lowest_empty_eV": 1.314}, "etchant_with_its_waters": {"molecules": "F⁻ + 3 H₂O", "highest_filled_eV": -11.043, "imaginary_modes_counted_as_real_per_cm": ["44i"]}}, "mechanism": "direct: no adduct of the new group was found to lie on the path", "lowest_path_found": [{"point": "the reactants' complex", "molecules": "GeSiH₆ + F⁻ + 3 H₂O", "free_energy_at_25_C_kJ_per_mol": {"ωB97M-V": 34.0, "PBE0-D3(BJ)": 33.6, "r²SCAN-D4": 33.2, "LC-ωPBE-D3(BJ)": 34.3, "CCSD(T)": 35.9, "ωB97M-V in C-PCM": 42.3}, "energy_without_thermal_terms_by_ωB97M-V_kJ_per_mol": -19.1, "centre": "Ge2", "centre's_charge": 0.22, "centre's_neighbours": [{"atoms": "Ge2–H3", "group": "H, which leaves", "length_ang": 1.544, "bond_order": 0.97, "charge": -0.08}, {"atoms": "Ge2–Si1", "group": "SiH₃", "length_ang": 2.389, "bond_order": 1.01, "charge": 0.43, "angle_from_the_leaving_atom": 110}, {"atoms": "Ge2–H11", "group": "H", "length_ang": 1.541, "bond_order": 0.97, "charge": -0.09, "angle_from_the_leaving_atom": 108}, {"atoms": "Ge2–H12", "group": "H", "length_ang": 1.542, "bond_order": 0.97, "charge": -0.09, "angle_from_the_leaving_atom": 108}]}, {"point": "saddle 1", "what": "Between the two ends of its descents, Ge2–F4 forms, Ge2–O6 forms, Ge2–H3 breaks and H16 moves from O6 to H3.", "unstable_mode_per_cm": "585i", "that_mode_mostly_changes": ["O6–H16", "H3–H16"], "free_energy_at_25_C_kJ_per_mol": {"ωB97M-V": 169.9, "PBE0-D3(BJ)": 161.8, "r²SCAN-D4": 151.9, "LC-ωPBE-D3(BJ)": 174.5, "CCSD(T)": 186.1, "ωB97M-V in C-PCM": 166.2}, "energy_without_thermal_terms_by_ωB97M-V_kJ_per_mol": 124.6, "centre": "Ge2", "centre's_charge": 0.62, "centre's_neighbours": [{"atoms": "Ge2–H3", "group": "H₂, which leaves", "length_ang": 2.117, "bond_order": 0.2, "charge": -0.24}, {"atoms": "Ge2–Si1", "group": "SiH₃", "length_ang": 2.384, "bond_order": 0.98, "charge": 0.43, "angle_from_the_leaving_atom": 79}, {"atoms": "Ge2–F4", "group": "F", "length_ang": 1.886, "bond_order": 0.47, "charge": -0.67, "hydrogen_bonds_accepted": 0, "angle_from_the_leaving_atom": 178}, {"atoms": "Ge2–O6", "group": "OH", "length_ang": 3.753, "bond_order": 0.03, "charge": -0.89, "hydrogen_bonds_accepted": 3, "angle_from_the_leaving_atom": 33}, {"atoms": "Ge2–H11", "group": "H", "length_ang": 1.537, "bond_order": 0.94, "charge": -0.09, "angle_from_the_leaving_atom": 81}, {"atoms": "Ge2–H12", "group": "H", "length_ang": 1.535, "bond_order": 0.94, "charge": -0.1, "angle_from_the_leaving_atom": 85}], "other_changing_bonds": [{"atoms": "H3–H16", "length_ang": 0.925, "bond_order": 0.58}, {"atoms": "O6–H16", "length_ang": 1.38, "bond_order": 0.3}], "other_imaginary_modes_counted_as_real_per_cm": ["17i"]}, {"point": "the products' complex", "molecules": "GeSiH₆OF⁻ + H₂ + 2 H₂O", "free_energy_at_25_C_kJ_per_mol": {"ωB97M-V": 51.4, "PBE0-D3(BJ)": 62.9, "r²SCAN-D4": 50.3, "LC-ωPBE-D3(BJ)": 59.6, "CCSD(T)": 64.8, "ωB97M-V in C-PCM": 48.8}, "energy_without_thermal_terms_by_ωB97M-V_kJ_per_mol": 15.3, "centre": "Ge2", "centre's_charge": 0.67, "centre's_neighbours": [{"atoms": "Ge2–H3", "group": "H₂, which leaves", "length_ang": 3.642, "bond_order": 0, "charge": 0.0}, {"atoms": "Ge2–Si1", "group": "SiH₃", "length_ang": 2.383, "bond_order": 0.97, "charge": 0.4}, {"atoms": "Ge2–F4", "group": "F", "length_ang": 2.204, "bond_order": 0.23, "charge": -0.72, "hydrogen_bonds_accepted": 1}, {"atoms": "Ge2–O5", "group": "OH", "length_ang": 1.943, "bond_order": 0.55, "charge": -0.9, "hydrogen_bonds_accepted": 1}, {"atoms": "Ge2–H11", "group": "H", "length_ang": 1.539, "bond_order": 0.93, "charge": -0.12}, {"atoms": "Ge2–H12", "group": "H", "length_ang": 1.536, "bond_order": 0.94, "charge": -0.11}]}], "barrier": {"at_25_C_kJ_per_mol": {"ωB97M-V": 169.9, "PBE0-D3(BJ)": 161.8, "r²SCAN-D4": 151.9, "LC-ωPBE-D3(BJ)": 174.5, "CCSD(T)": 186.1, "ωB97M-V in C-PCM": 166.2}, "range_over_the_methods_kJ_per_mol": 34.2, "that_range_as_percent_of_ωB97M-V's_barrier": 20, "by_ωB97M-V_it_runs": "from the separate reactants to saddle 1", "its_parts_by_ωB97M-V_kJ_per_mol": {"energy_in_a_vacuum": 72.9, "the_continuum": 51.6, "zero_point_energy": -3.6, "thermal_enthalpy": -0.2, "minus_T_times_entropy": 49.1}, "the_same_rise_by_the_structures'_B3LYP-D4_kJ_per_mol": 168.4}, "rates": [{"celsius": 25, "barrier_by_ωB97M-V_kJ_per_mol": 169.9, "log10_of_the_rate_per_second_with_1_mol_per_L_of_etchant": {"ωB97M-V": -17.0, "PBE0-D3(BJ)": -15.5, "r²SCAN-D4": -13.8, "LC-ωPBE-D3(BJ)": -17.8, "CCSD(T)": -19.8, "ωB97M-V in C-PCM": -16.3}, "log10_of_the_dilute_rate_constant_from_the_separate_reactants_by_ωB97M-V_L_per_mol_s": -17.0}, {"celsius": 80, "barrier_by_ωB97M-V_kJ_per_mol": 179.2, "log10_of_the_rate_per_second_with_1_mol_per_L_of_etchant": {"ωB97M-V": -13.6, "PBE0-D3(BJ)": -12.4, "r²SCAN-D4": -11.0, "LC-ωPBE-D3(BJ)": -14.3, "CCSD(T)": -16.0, "ωB97M-V in C-PCM": -13.1}}], "net_reaction": {"about": "That bond's reaction with the neutral reagent, between separate molecules in the continuum with no explicit water, each at 1 mol/L but for water, which is pure. Against eight measured equilibria, ωB97M-V's net reactions are 28 kJ/mol (109%) too favourable for the four in which HF replaces a borate's OH, and 6 (47%) off on average for the rest. Against the NBS tables (Wagman et al., J. Phys. Chem. Ref. Data 11, Suppl. 2, 1982), ωB97M-V in SMD hydrates a lone HF 14 kJ/mol (43%) too weakly, and a water 4 kJ/mol (16%) too strongly, which by itself makes the side with HF too high.", "smiles": "F + [SiH3][GeH3] >> [F][GeH2][SiH3] + [H][H]", "free_energy_at_25_C_kJ_per_mol": {"ωB97M-V": -25.3, "PBE0-D3(BJ)": -16.9, "r²SCAN-D4": -29.1, "LC-ωPBE-D3(BJ)": -20.6, "CCSD(T)": -17.2, "ωB97M-V in C-PCM": -25.4}, "energy_without_thermal_terms_by_ωB97M-V_kJ_per_mol": -21.6}, "other_saddles_or_held_points": {"about": "These are the structures' own B3LYP-D4 energies, with no thermal terms, above the reactants' complex. None is on the paths above.", "list": [{"between": ["the products' complex", "an intermediate with the bond broken and a new group on the centre"], "is_a_saddle": true, "energy_kJ_per_mol": 145.9, "changing_bonds_ang": ["Ge–O 2.17", "H–H 1.12", "O–H 1.15"]}, {"between": ["the reactants' complex", "an intermediate with the bond broken and a new group on the centre"], "is_a_saddle": false, "energy_kJ_per_mol": 155.6, "changing_bonds_ang": ["Ge–H 3.51"]}, {"between": ["the products' complex", "an intermediate with the bond broken and a new group on the centre"], "is_a_saddle": false, "energy_kJ_per_mol": 156.2, "changing_bonds_ang": ["Ge–O 3.46"]}, {"between": ["an intermediate with the bond broken and a new group on the centre", "an intermediate with the bond broken and a new group on the centre"], "is_a_saddle": false, "energy_kJ_per_mol": 158.5, "changing_bonds_ang": ["Ge–O 3.46"]}, {"between": ["the reactants' complex", "an intermediate with the bond broken and a new group on the centre"], "is_a_saddle": true, "energy_kJ_per_mol": 169.1, "changing_bonds_ang": ["Ge–H 2.26", "Ge–F 1.84"]}]}, "starts_in_the_search": 30791, "series": ["Ge–H, with H or SiH₃ on the centre, in which what changes is the number of SiH₃ groups on the centre", "Ge(SiH₃)–H, with H or OH on the centre, in which what changes is the number of OH groups on the centre", "Ge(SiH₃)–H, with H or F on the centre, in which what changes is the number of F groups on the centre", "GeH₂(SiH₃)–H with each etchant"], "structures_ang": {"the separate cluster": ["Si -0.064 -1.006 -0.659", "Ge 0.063 0.990 0.649", "H -1.444 -1.201 -1.174", "H 0.865 -0.924 -1.816", "H 0.305 -2.189 0.162", "H -0.323 2.220 -0.197", "H 1.495 1.201 1.182", "H -0.896 0.911 1.854"], "the reactants' complex": ["Si 1.677 0.548 -1.629", "Ge -0.209 1.735 -0.768", "H -0.321 3.112 -1.456", "F -0.622 -1.527 1.483", "O -2.711 -0.016 1.745", "O -0.848 -2.648 -0.839", "O 1.564 -0.277 2.086", "H 1.669 0.602 -3.115", "H 2.939 1.166 -1.145", "H 1.655 -0.877 -1.212", "H -0.080 1.973 0.749", "H -1.517 0.962 -1.029", "H -1.901 -0.593 1.640", "H -2.647 0.619 1.016", "H -0.018 -2.472 -1.305", "H -0.735 -2.209 0.052", "H 1.386 0.652 1.882", "H 0.718 -0.751 1.844"], "saddle 1": ["Si -0.066 -2.662 -0.277", "Ge -0.762 -0.813 -1.611", "H 1.134 -0.151 -0.944", "F -2.415 -1.447 -2.262", "O 0.960 3.692 0.278", "O 1.142 1.143 0.963", "O -1.171 0.552 2.132", "H 0.185 -2.213 1.113", "H -1.096 -3.735 -0.261", "H 1.191 -3.215 -0.843", "H -0.093 -0.589 -2.976", "H -1.296 0.458 -0.937", "H 0.145 4.000 0.699", "H 1.045 2.729 0.559", "H 1.947 0.885 1.438", "H 1.140 0.365 -0.176", "H -0.280 0.756 1.715", "H -1.713 0.247 1.390"], "the products' complex": ["Si 0.381 -0.052 1.346", "Ge -0.971 -0.144 -0.614", "H 2.506 0.733 -1.252", "F -1.499 -2.085 0.286", "O -0.607 1.594 -1.404", "O -1.172 3.520 0.383", "O 0.344 -3.875 0.025", "H -0.469 -0.142 2.563", "H 1.165 1.212 1.434", "H 1.343 -1.185 1.368", "H -0.510 -0.999 -1.808", "H -2.478 0.135 -0.515", "H 2.318 0.040 -1.504", "H 0.328 1.661 -1.652", "H -0.515 3.423 1.087", "H -0.936 2.812 -0.280", "H -0.365 -3.177 0.132", "H 1.138 -3.472 0.406"]}, "run_times": ["search by a learned potential (OrbMol-v2) plus a model of solvation, 4 runs (10 to 18 atoms): 170 to 952 s each on 16 vCPUs (AMD EPYC, Intel Xeon).", "convergence of saddles, with the descents to their ends, by B3LYP-D4 in C-PCM water, in PySCF, 10 runs (18 atoms): 283 to 1,289 s each on 4 vCPUs (AMD EPYC, Intel Xeon).", "relaxation of the lowest candidates by B3LYP-D4 in C-PCM water, in PySCF, 9 runs (2 to 18 atoms): 12 to 356 s each on 4 vCPUs (AMD EPYC, Intel Xeon).", "vibrations by B3LYP-D4 in C-PCM water, in PySCF, 3 runs (18 atoms): 154 to 215 s each on 16 vCPUs (AMD EPYC).", "def2-TZVPD single points in PySCF, in four functionals in SMD water, and in ωB97M-V also in C-PCM and a vacuum, 12 runs (2 to 18 atoms): 5 to 363 s each on 4 vCPUs (AMD EPYC, Intel Xeon).", "search by a learned potential (OrbMol-v2) plus a model of solvation, 4 runs (2 to 8 atoms): 11 to 25 s each on 4 vCPUs (AMD EPYC).", "vibrations by B3LYP-D4 in C-PCM water, in PySCF, 5 runs (2 to 10 atoms): 4 to 81 s each on 4 vCPUs (AMD EPYC, Intel Xeon)."]}